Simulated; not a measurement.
{"formula": "Bi4Ti3O12", "space_group": "I4/mmm", "property": "refractive index and optical absorption", "method": {"name": "r²SCAN with spin–orbit coupling, by independent particles, with the shift that would give HSE06's gap without the coupling, and without excitons, local fields or phonons", "program": "dft", "known_error": "In our tests it missed 15 measured gaps of compounds of Tl, Pb or Bi by 0.4 eV on average, mostly too low, and eight refractive indices were 4% too high."}, "notes": ["Each transition is smeared by 0.1 eV, which limits how well an onset is placed.", "The onsets share the error of HSE06's gap. In our tests on 25 oxides of early transition metals to which it gave 2 to 4 eV, HSE06 missed the measured gap, mostly an edge of absorption, by 0.4 eV on average, and was usually too wide.", "The remaining notes are on the crystal's structure and ground state.", "The gap in r²SCAN is typically 20 to 30% too narrow, by our tests.", "With spin–orbit coupling a gap in r²SCAN is usually too narrow, so it needn't be nearer the real one than the gap without."], "caution": "Some of these results are doubtful; see the notes after them.", "structure": {"cell": {"a": 3.811, "c": 32.764}, "sites": [["Bi", "4e", 0, 0, 0.2886], ["Bi", "4e", 0, 0, 0.4332], ["Ti", "2a", 0, 0, 0], ["Ti", "4e", 0, 0, 0.128], ["O", "4c", 0, 0.5, 0], ["O", "4d", 0, 0.5, 0.25], ["O", "4e", 0, 0, 0.0598], ["O", "4e", 0, 0, 0.1822], ["O", "8g", 0, 0.5, 0.1156]], "relaxed_in": "r²SCAN", "starting_structure": "a calculated one from the Materials Project"}, "values": {"refractive_index_at_long_wavelengths": 2.57, "electronic_permittivity": 6.63, "refractive_index_at_589_nm": 2.71, "refractive_index_at_589_nm_by_polarisation": {"across c": 2.76, "along c": 2.63}, "birefringence_at_long_wavelengths": 0.099, "birefringence_at_589_nm": 0.125, "abbe_number": null, "onset_of_direct_absorption_at_1_per_μm_eV": 3.5, "onset_above_band_gap_eV": 1.11, "onset_of_direct_absorption_at_10_per_μm_eV": 3.78, "direct_absorption_at_589_nm_per_μm": 0, "efficiency_of_an_ideal_solar_cell_0.5_μm_thick_by_direct_absorption_percent": 1.2}, "measured": ["Measured on Bi4Ti3O12 (phase not stated): refractive index 2.6725 (at 589 nm).", "Measured on Bi4Ti3O12 (phase not stated): refractive index 2.59 (single crystal)."], "ground_state": {"method": "r²SCAN", "program": "dft", "energy_above_hull_meV_per_atom": 58, "magnetic_order": "none"}, "notes_on_the_results": {"notes": ["Every transition is moved up by 0.92 eV, which without the coupling would make the least direct gap 3.66 eV, as in HSE06. The coupling narrows r²SCAN's least direct gap by 0.47 eV, to 2.27 eV, which the shift makes 3.19 eV. It narrows r²SCAN's band gap by 0.44 eV, and the same change turns the 2.84 eV in HSE06 into 2.39 eV.", "Direct absorption that is under 1 per μm, but can still matter in a thick piece, begins at the least direct gap of 3.19 eV.", "Some polarisation reaches 1 per μm at 3.48 eV, and at 3.58 eV all of them do, a spread of 0.10 eV. By axis, it is first reached at 3.48 eV across c and 3.58 eV along c.", "Up to 10 eV, the mean ε₂, smoothed, has peaks of 11 at 5.3 eV and 8.4 at 7.4 eV.", "The mean index rises by 0.1164 from 656 to 486 nm, for an Abbe number of 14.7, which doesn't count, since the crystal absorbs at or near those wavelengths.", "Sunlight (AM1.5G) offers 7.6 mA/cm² above the band gap of 2.39 eV, of which a film 500 nm thick on a mirror, with no reflection at its front, absorbs 0.6. With only the radiative loss of a perfect absorber with that gap, a film's efficiency would be 1.2%. That counts only direct absorption. With so indirect a gap a real film also absorbs with a phonon's help, as silicon does, and could be far more efficient.", "Without the coupling, by the same functional and shift, absorption would reach 1 per μm at 4.00 eV, which is 1.16 eV above its band gap of 2.84 eV; the spread between polarisations would be 0.24 eV; the index at 589 nm would be 2.61; the Abbe number would be 19.2; a film's efficiency would be 0.2%.", "The remaining notes are on the crystal's structure and ground state.", "The crystal lies 58 meV per atom above another structure of this formula, one from the Materials Project in space group Pc."]}, "run_times": {"this_property": ["r²SCAN single point, 2 runs (19 atoms): 7 s (49 k-points) and 12 s (200 k-points) on 4 vCPUs (AMD EPYC).", "HSE06 single point with band energies (19 atoms, 49 k-points, bands at 5 k-points): 89 s on 16 vCPUs (AMD EPYC).", "r²SCAN+SOC single point with band energies (19 atoms, 49 k-points, with a search for the band edges): 2.1 min on 16 vCPUs (AMD EPYC).", "r²SCAN+SOC single point with independent-particle optics (19 atoms, 49 k-points, 1,323-point k-mesh for the optics, 138 empty bands): 31 min on 16 vCPUs (Intel Xeon).", "r²SCAN single point with independent-particle optics (19 atoms, 49 k-points, 1,323-point k-mesh for the optics, 69 empty bands): 41 s on 16 vCPUs (AMD EPYC).", "r²SCAN single point with independent-particle optics (19 atoms, 81 k-points, 69 empty bands): 4.7 min on 4 vCPUs (AMD EPYC).", "Together these used 9.7 vCPU-hours."]}}